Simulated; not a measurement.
{"formula": "Ti6Bi2As", "space_group": "P-62m", "property": "orbital make-up of the electronic states", "method": {"name": "r²SCAN, with Löwdin's projections of the states", "program": "our DFT code", "known_error": "In our tests on 61 crystals, our DFT code and VASP agreed within 0.05 eV on a centre and 1 point on a share nine times in ten, but another choice of orbitals often changes a share by 10 to 60% of itself, and typically moves a centre by 0.1 eV, or by 0.3 for an early metal's d and 0.7 for a metal's p."}, "notes": ["Our DFT code projects the states on free atoms' orbitals, made orthogonal by Löwdin's method, and our own script averages over energy, so counts and shares are approximate.", "A shell's centre is the mean energy of the middle 80% of its filled states, over all its element's atoms, and its marks are the means around their 10% and 90% points. Its count includes its share of the bonds, so a formally empty shell has one too.", "Energies are from the Fermi level, and states are counted down to −17 eV. A shell may have gaps between its marks, so its centre is a mean and needn't be a level. Weight in a distant band can pull a mark far out, and the centre too.", "Densities of states are of both spins, and are converged to about 5%, except beside narrow peaks and in dips. Those at the Fermi level are averaged over about 0.1 eV, so beside a steep edge they take in its tail.", "The rest of the states lies in shells that aren't named, such as most elements' outer s, or in no orbital, as between the atoms. Most metals' empty p shells aren't projected on, so their neighbours' counts and shares take in part of that weight.", "These states are calculated without spin–orbit coupling, which would split Bi 6p."], "values": {"filled_shells": {"Ti 3d": {"electrons_per_atom": 3.0, "centre_eV": -1.6, "lower_mark_eV": -4.6, "upper_mark_eV": -0.3}, "Bi 6s": {"electrons_per_atom": 1.6, "centre_eV": -12.09, "lower_mark_eV": -12.7, "upper_mark_eV": -10.1}, "Bi 6p": {"electrons_per_atom": 3.8, "centre_eV": -3.85, "lower_mark_eV": -5.6, "upper_mark_eV": -2.1}, "As 4s": {"electrons_per_atom": 1.5, "centre_eV": -12.44, "lower_mark_eV": -12.9, "upper_mark_eV": -11.3}, "As 4p": {"electrons_per_atom": 3.8, "centre_eV": -4.64, "lower_mark_eV": -5.8, "upper_mark_eV": -3.4}}, "states_at_the_fermi_level_per_eV_per_atom": 0.85, "mean_states_per_eV_per_atom_in_ranges_from_the_fermi_level": {"−1.5 to 0 eV": 1.06, "−0.3 to 0 eV": 0.71, "0 to 0.3 eV": 1.03, "0 to 1.5 eV": 1.17}, "shares_at_the_fermi_level_percent": {"Ti 3d": 91, "Bi 6p": 2, "As 4p": 1, "the rest": 5}, "states_at_the_fermi_level_per_eV_per_atom_of_its_element": {"Ti 3d": 1.17, "Bi 6s": 0.011, "Bi 6p": 0.094, "As 4s": 0.003, "As 4p": 0.062}}, "structure": {"cell": {"a": 7.265, "c": 3.674}, "sites": [["Ti", "3f", 0.2388, 0, 0], ["Ti", "3g", 0.6308, 0, 0.5], ["Bi", "2c", "1/3", "2/3", 0], ["As", "1b", 0, 0, 0.5]], "relaxed_in": "r²SCAN", "starting_structure": "a calculated one from the Alexandria database"}, "ground_state": {"method": "r²SCAN", "program": "our DFT code", "energy_above_hull_meV_per_atom": 30, "magnetic_order": "none"}, "notes_on_the_results": {"notes": ["Within 1.5 eV of the Fermi level the density of states, per eV and atom and averaged over about 0.1 eV, is highest (2.10) at −1.35 eV. It stays above half of that from −1.53 to −0.93 eV, which reaches beyond those 1.5 eV. Within 1.5 eV of the Fermi level it is lowest (0.44) at −0.35 eV."]}, "run_times": {"this_property": ["Our DFT code, r²SCAN single point with density of states (9 atoms, 360 k-points, 2,178-point k-mesh for the density of states): 24 s on 16 vCPUs (AMD EPYC)."]}}